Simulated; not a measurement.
{"formula": "Li2VF6", "space_group": "P4_2/mnm", "property": "effective masses", "method": {"name": "r²SCAN+U without spin–orbit coupling or phonons, as the bare bands' conductivity masses, averaged over each edge's carriers at 300 K", "program": "The DFT code and BoltzTraP2 26.3.1"}, "notes": ["A carrier's mass is the harmonic mean over directions.", "The distance to the next band is the least at one k-point, among the states within 0.1 eV of the edge.", "A density-of-states mass is that of one band with both spins which would hold as many carriers.", "The moments are held in their order, which a real crystal may have lost at 300 K. Another order, even of nearly the same energy, can halve or double a heavy mass.", "Values are capped at 50 mₑ. A heavier mass is only rough, and the interpolation's noise can make it far too light.", "These masses can depend strongly on the U, and with the same U two codes differed by a quarter in one of our tests. Real carriers in such a crystal may hop as small polarons, which are left out.", "The remaining notes are on the crystal's structure and ground state.", "In our tests on five chlorides and bromides, the gap in r²SCAN with a U was up to 1.5 eV too narrow. We have tested no fluoride, whose gap may be several eV too narrow.", "r²SCAN+U can choose the wrong magnetic order, or give one to a crystal that really has none.", "A U can give moments to a compound with one d electron that really has none, as it does the metal SrVO₃, and VO₂, whose ions really pair."], "caution": "Some of these results are doubtful; see the notes after them.", "structure": {"cell": {"a": 4.566, "c": 8.921}, "sites": [["Li", "4e", 0, 0, 0.3321], ["V", "2a", 0, 0, 0], ["F", "4f", 0.2809, 0.2809, 0], ["F", "8j", 0.305, 0.305, 0.3453]], "relaxed_in": "r²SCAN+U (U = 1 eV on V)", "starting_structure": "a calculated one from the Materials Project"}, "values": {"electron_mass_mₑ": 19, "electron_masses_by_direction_mₑ": {"in the ab plane": 13, "along c": "over 50"}, "electron_density_of_states_mass_mₑ": 13, "effective_density_of_conduction_states_at_300_K_per_cm3": 1.2e+21, "conduction_bottom_at": "M", "distance_to_the_next_conduction_band_of_its_spin_eV": 0.0, "distance_to_the_conduction_bottom_of_the_other_spin_eV": 0.79, "hole_mass_mₑ": "over 50", "hole_masses_by_direction_mₑ": {"in the ab plane": "over 50", "along c": 36}, "hole_density_of_states_mass_mₑ": 22, "effective_density_of_valence_states_at_300_K_per_cm3": 2.5e+21, "valence_top_at": "Γ", "distance_to_the_next_valence_band_of_its_spin_eV": 0.0, "distance_to_the_valence_top_of_the_other_spin_eV": 2.32}, "ground_state": {"method": "r²SCAN+U", "program": "dft", "energy_above_hull_meV_per_atom": 0, "magnetic_order": "ferromagnetic", "kind_of_order_is_decided_in_this_method": false}, "notes_on_the_results": {"notes": ["Electrons, whose edge lies at M: 13.2 mₑ in the ab plane and 270 along c, with a harmonic mean of 19.3. Their density-of-states mass, that of one band with both spins which would hold as many carriers as all their valleys do, is 13.1 mₑ. Two bands of one spin meet at the edge. The other spin's edge lies about 0.79 eV higher.", "Holes, whose edge lies at Γ: 88 mₑ in the ab plane and 35.7 along c, with a harmonic mean of 59. Their density-of-states mass, that of one band with both spins which would hold as many carriers as all their valleys do, is 21.7 mₑ. At the edge's own wavevector, the next band of its spin lies 0.11 eV lower. Among the states within 0.1 eV of the edge, that vertical distance falls to zero. The other spin's edge lies about 2.32 eV lower.", "The gap of these bands, 1.47 eV, is well under HSE06's, 3.45, but HSE06 can overstate the gaps of such compounds, so either may be the nearer.", "The remaining notes are on the crystal's structure and ground state.", "The magnetic order is undecided, since the lowest states are too close to rank with confidence."], "on_the_method": {"known_error": "We have no test on magnets or on bands as narrow as its electrons' and holes', whose masses depend strongly on the functional and the U, and whose real carriers often hop as small polarons."}}, "run_times": {"this_property": ["r²SCAN+U single point with band energies, 4 runs (18 atoms, 192 k-points, spin-polarised): from 10 s (bands at 40 k-points) to 41 s (bands at 320 k-points) on 16 vCPUs (AMD EPYC), summing to 91 s.", "r²SCAN+U single point with band energies (18 atoms, 192 k-points, bands at 1 k-point, spin-polarised): 18 s on 4 vCPUs (AMD EPYC).", "BoltzTraP2, band interpolation and Boltzmann transport (18 atoms, 6 bands, 63 irreducible k-points): 5 s on 4 vCPUs (AMD EPYC).", "Together these used 26 vCPU-minutes."]}}